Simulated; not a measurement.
{"formula": "Ca2AlGe2", "space_group": "P4/mbm", "property": "relaxed structure and formation energy", "method": {"name": "r²SCAN", "program": "dft", "known_error": "On alloys and other crystals with few anions or none in our tests, it missed measured formation enthalpies by 0.05 eV per atom and volumes by 1.5% on average. Its competing phases and elements may have used any of our builds. Put on one zero, their energies agreed within 0.13 meV per atom in nine of ten, but about one magnetic run in fifty ended in another state."}, "notes": ["A learned potential took the relaxation's first steps, and DFT finished it. No distortion of lower symmetry was looked for, except any that an order of spins or orbitals brings, so the crystal may be unstable against one.", "The hull is built from a list of measured and predicted phases of these elements, in the same method. Most of those were relaxed by a learned potential and then loosely by DFT, which in a few left the potential's cell as it was.", "The states at the Fermi level are averaged over about 0.1 eV.", "The formation energy is relative to fcc Ca, fcc Al and diamond Ge."], "structure": {"cell": {"a": 6.985, "c": 4.573}, "sites": [["Ca", "4g", 0.174, 0.674, 0], ["Al", "2b", 0, 0, 0.5], ["Ge", "4h", 0.3717, 0.8717, 0.5]], "relaxed_in": "r²SCAN", "before_relaxation": {"source": "a calculated one from the Alexandria database", "space_group": "P4/mbm", "cell": {"a": 7.037, "c": 4.591}, "sites": [["Ca", "4g", 0.1735, 0.6735, 0], ["Al", "2b", 0, 0, 0.5], ["Ge", "4h", 0.3703, 0.8703, 0.5]]}}, "values": {"formation_energy_eV_per_atom": -0.574, "energy_above_hull_meV_per_atom": 80, "cohesive_energy_eV_per_atom": 3.68, "band_gap_eV": 0.0, "states_at_fermi_level_per_eV_per_atom": 0.41, "unenhanced_sommerfeld_coefficient_mJ_per_K2_per_mol_of_atoms": 0.97, "density_g_per_cm3": 3.76, "volume_Å3_per_atom": 22.31, "magnetic_order": "none", "dimensions_of_bonding": 3, "is_polar": false, "nearest_neighbours_Å": {"Ge–Ge": 2.53, "Al–Ge": 2.75, "Ca–Ge": 3.01}, "neighbours": {"Ca": "6 Ge (2 at 3.01 and 4 at 3.13 Å), 5 Ca (1 at 3.44 and 4 at 3.65 Å) and 4 Al at 3.45 Å", "Al": "4 Ge at 2.75 Å and 8 Ca at 3.45 Å", "Ge": "1 Ge at 2.53 Å, 2 Al at 2.75 Å and 6 Ca (2 at 3.01 and 4 at 3.13 Å)"}, "lowest_mixture_of_other_formulas": [{"formula": "Ca3Al2Ge3", "space_group": "Pnma", "share_of_atoms": 0.8, "formation_energy_eV_per_atom": -0.628, "structure_is_from": "the Materials Project"}, {"formula": "CaGe", "space_group": "Cmcm", "share_of_atoms": 0.2, "formation_energy_eV_per_atom": -0.757, "structure_is_from": "the Materials Project"}], "energy_above_that_mixture_meV_per_atom": 80}, "notes_on_the_results": {"notes": ["Another structure of this formula, one from Alexandria in space group C2/m, lies 30 meV per atom below the crystal. That structure has a formation energy of −0.604 eV per atom and 23.1 Å³ per atom, and is listed with 10 atoms in its primitive cell. On its own mesh of k-points, that structure's gap is zero in r²SCAN.", "No lower state came from starting with parallel or opposed spins."]}, "run_times": {"relaxation_and_ground_state": ["The learned potential PET-MAD, first guess at the structure, which DFT may not use (10 atoms): 13 s on 4 vCPUs (AMD EPYC).", "r²SCAN single point, 9 runs: from 10 s (10 atoms, 144 k-points, light settings) to 28 s (10 atoms, 144 k-points, spin-polarised, light settings) on 4 vCPUs (Intel Xeon), summing to 2.9 min.", "r²SCAN single point (20 atoms, 72 k-points, spin-polarised, light settings): 8 s on 16 vCPUs (AMD EPYC).", "r²SCAN relaxation (10 atoms, 160 k-points, 5 steps): 20 s on 4 vCPUs (Intel Xeon).", "r²SCAN single point with band energies (10 atoms, 192 k-points, bands at 113 k-points): 19 s on 16 vCPUs (Intel Xeon).", "Together these used 21 vCPU-minutes."]}}